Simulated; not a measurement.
{"formula": "Pt(SO4)2", "space_group": "C2/m", "property": "spin–orbit splittings at the band edges", "method": {"name": "r²SCAN with spin–orbit coupling", "program": "dft", "known_error": "In our tests on 11 semiconductors with no atom heavier than tellurium, r²SCAN's split-off energies were typically 5% under the measured ones (in Carrier and Wei, arXiv:cond-mat/0403409), while its gaps are usually too narrow, and its spin splittings have had only one test against measurement (Sakano et al., arXiv:1205.3005)."}, "notes": ["The bands, and so the gap, were made self-consistent with spin–orbit coupling, with no atom moved.", "The crystal has an inversion, which with time reversal keeps every level twofold, so no band's spins are split.", "Coordinates of k are in the reciprocal axes of the conventional cell.", "The remaining notes are on the crystal's structure and ground state.", "In our tests on compounds of Rh, Ir, Pd, Pt or Au with oxygen or a halogen, the gap in r²SCAN+rVV10 was typically 30 to 50% narrower than HSE06's, which may itself be too wide."], "caution": "The crystal's structure or ground state is in some doubt; see the notes after the results.", "structure": {"cell": {"a": 9.608, "b": 6.564, "c": 4.546, "beta": 100.89}, "sites": [["Pt", "2a", 0, 0, 0], ["S", "4i", 0.1972, 0, 0.6567], ["O", "4i", 0.1746, 0, 0.3194], ["O", "4i", 0.3455, 0, 0.7639], ["O", "8j", 0.115, 0.1759, 0.765]], "relaxed_in": "r²SCAN+rVV10", "starting_structure": "a calculated one from the Alexandria database"}, "values": {"r²SCAN_gap_without_the_coupling_eV": 2.25, "r²SCAN_gap_with_the_coupling_eV": 2.28, "valence_top_at": "zone-boundary point k = (1, 0, 0)", "conduction_bottom_at": "zone-boundary point k = (1, 0, −0.5)", "valence_spin_splitting_meV": 0, "valence_spin_splitting_coefficient_α_eV_Å": 0, "conduction_spin_splitting_meV": 0, "conduction_spin_splitting_coefficient_α_eV_Å": 0}, "ground_state": {"method": "r²SCAN+rVV10", "program": "dft", "energy_above_hull_meV_per_atom": 0, "magnetic_order": "none"}, "notes_on_the_results": {"notes": ["Without the coupling, neither edge is a threefold level that lies clear of the other bands, so no split-off energy is given.", "The remaining notes are on the crystal's structure and ground state.", "Learned potentials relaxed some other structures of this formula and put them higher, and DFT didn't calculate them, so one may still be lower."]}, "run_times": {"this_property": ["r²SCAN single point, 2 runs (11 atoms): 7 s (64 k-points) and 14 s (288 k-points) on 4 vCPUs (AMD EPYC).", "r²SCAN single point with band energies (11 atoms, 64 k-points, bands at 142 k-points): 7 s on 16 vCPUs (AMD EPYC).", "r²SCAN single point with band energies, 2 runs (11 atoms, 64 k-points): 8 s (bands at 21 k-points) and 13 s (bands at 34 k-points) on 4 vCPUs (AMD EPYC).", "r²SCAN+SOC single point with band energies (11 atoms, 64 k-points, with a search for the band edges over many further k-points): 8 s on 16 vCPUs (AMD EPYC).", "Together these used 6.8 vCPU-minutes."]}}